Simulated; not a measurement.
{"formula": "PbCu3V2O8Cl2", "space_group": "Ibam", "property": "band gap and magnetic moments under pressure", "method": {"name": "r²SCAN, from cells of slightly less and more volume with the shape and atoms relaxed, at 0 K", "program": "dft", "known_error": "In our tests of r²SCAN on nine mostly stiff crystals without moments, the gap's dE/d ln V was on average 1.0 eV from the measured one and its dE/dP 7 meV per GPa, though a soft crystal's error per GPa can be many times that, and those tests say nothing of a magnet's slopes."}, "notes": ["The slopes leave out spin–orbit coupling, which can change them.", "The remaining notes are on the crystal's structure and ground state.", "r²SCAN can choose the wrong magnetic order, or give one to a crystal that really has none."], "caution": "Some of these results are doubtful; see the notes after them.", "values": {"gap_slope_with_pressure_meV_per_GPa": -10.1, "gap_slope_with_log_volume_eV": 0.92, "least_direct_gap_slope_with_log_volume_eV": 0.64, "log_moment_slope_with_log_volume": 0.15, "hydrostatic_bulk_modulus_GPa": 91.2}, "structure": {"cell": {"a": 8.927, "b": 11.133, "c": 9.29}, "sites": [["Pb", "4a", 0, 0, 0.25], ["Cu", "4d", 0.5, 0, 0], ["Cu", "8j", 0.2495, 0.3294, 0], ["V", "8g", 0, 0.2955, 0.25], ["O", "16k", 0.098, 0.3897, 0.1343], ["O", "16k", 0.1145, 0.2023, 0.3433], ["Cl", "8j", 0.1875, 0.0842, 0]], "relaxed_in": "r²SCAN", "starting_structure": "a measured one from the Crystallography Open Database"}, "ground_state": {"method": "r²SCAN", "program": "dft", "energy_above_hull_meV_per_atom": 0, "band_gap_eV": 0.94, "band_gap_with_spin_orbit_eV": 0.93, "magnetic_order": "antiferromagnetic"}, "notes_on_the_results": {"notes": ["With 2% less and more volume (steps of 0.02 in ln V), and the shape and atoms relaxed, in the same magnetic order, the pressure changes by +1.90 and −1.75 GPa, which is a bulk modulus of 91.2 GPa. Each 1% of volume changes a by 0.37%, b by 0.45% and c by 0.19%.", "The r²SCAN gap changes by −19 meV when squeezed and by +17 meV when stretched, so dE/d ln V is 0.92 eV and dE/dP is −10.1 meV per GPa.", "The least direct gap changes by −14 meV when squeezed and by +12 meV when stretched, so its dE/d ln V is 0.64 eV and its dE/dP is −7.0 meV per GPa.", "The integral of the spin density's size, which is 0.19 μB per atom, changes by −0.30% when squeezed and by +0.29% when stretched, so d ln m/d ln V is 0.15.", "A slope of under 1 eV in the volume is within the method's error, so even its sign is unsure.", "The remaining notes are on the crystal's structure and ground state.", "Learned potentials relaxed some other structures of this formula and put them higher, and DFT didn't calculate them, so one may still be lower.", "Without a U, the gap in r²SCAN of a compound with moments on an open d shell can be several times too narrow."]}, "run_times": {"this_property": ["r²SCAN relaxation in a fixed cell, 6 runs (64 atoms, 54 k-points, spin-polarised): from 1.7 min to 3.1 min (both of those: 5 steps) on 16 vCPUs, summing to 15 min.", "r²SCAN single point with band energies, 3 runs (64 atoms, 54 k-points, bands at 20 k-points, spin-polarised): 75 s to 2.4 min each on 16 vCPUs, summing to 5.0 min.", "Together these used 5.3 vCPU-hours."]}}